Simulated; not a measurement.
{"formula": "CsCdAuS2", "space_group": "Cmme", "property": "relaxed structure and ground state", "method": {"name": "PBEsol", "program": "dft", "in_general": "The crystal is relaxed with density functional theory in a plane-wave PAW code, using PBEsol, a GGA functional, with spin. DFT starts from a learned potential's guess (PET-MAD or PET-OMat) where that lies near the starting structure, and from the starting structure too where the guess goes far. A few collinear magnetic orders are tried wherever a moment survives, and the relaxation keeps the starting symmetry unless such an order lowers it. All this is at 0 K, for perfectly ordered crystals, without zero-point energy, spin–orbit coupling, a Hubbard U or long-range dispersion forces."}, "values": {"volume_Å3_per_atom": 27.44, "density_g_per_cm3": 6.13, "formation_energy_eV_per_atom": -0.729, "band_gap_eV": 2.08, "least_direct_gap_eV": 2.33, "magnetic_order": "none"}, "structure": {"cell": {"a": 6.544, "b": 13.787, "c": 6.083}, "sites": [["Cs", "4g", 0, 0.25, 0.2668], ["Cd", "4a", 0.25, 0, 0], ["Au", "4d", 0, 0, 0.5], ["S", "8m", 0, 0.1094, 0.7872]], "relaxed_in": "PBEsol", "starting_structure": "a measured one from the Crystallography Open Database", "before_relaxation": {"space_group": "Cmme", "cell": {"a": 6.583, "b": 14.055, "c": 6.037}, "sites": [["Cs", "4g", 0, 0.25, 0.2719], ["Cd", "4a", 0.25, 0, 0], ["Au", "4d", 0, 0, 0.5], ["S", "8m", 0, 0.1087, 0.7881]]}}, "measured": ["Measured at an unlisted temperature: a = 6.583 Å, b = 14.055 Å and c = 6.037 Å (Chemistry - A European Journal, 1998; COD 1510375). The relaxed volume is 1.7% smaller. In the measured cell, the relaxed fractional coordinates put every atom within 0.04 Å of its measured place."], "notes_on_the_results": {"notes": ["Relaxed CsCdAuS₂: space group Cmme, 10 atoms in the primitive cell, 27.44 Å³ per atom, 6.13 g/cm³", "Neighbours: Cs has 8 S (2 at 3.50, 2 at 3.71 and 4 at 3.82 Å) and 2 Au at 3.73 Å [CsS₈ cube]. Cd has 4 S at 2.57 Å [CdS₄ tetrahedron, angles 101 to 120°]. Au has 2 S at 2.31 Å (180° apart). S has 1 Au at 2.31 Å, 2 Cd at 2.57 Å and 4 Cs (1 at 3.50, 1 at 3.71 and 2 at 3.82 Å). The shortest Cd–Cd distance is 3.27 Å, Au–Au 3.27 Å and Cd–Au 3.45 Å.", "Formation energy: −0.729 eV per atom, from bcc Cs (space group Im-3m), hcp Cd (space group P6_3/mmc), fcc Au (space group Fm-3m) and orthorhombic S₈ (space group Fddd).", "Magnetism: no moments survive from a start with parallel spins.", "Band gap (PBEsol): 2.08 eV, indirect, from the zone-boundary point k = (0, 0, 0.5) to a point near k = (0, 0, 0.07). The least direct gap is 2.33 eV, at a point near k = (0, 0, 0.13). Here k is in the reciprocal axes of the conventional cell."]}, "run_times": {"this_calculation": ["PBEsol single point, 2 runs (10 atoms): 8 s (36 k-points, spin-polarised) and 15 s (144 k-points) on 4 vCPUs (AMD EPYC).", "PBEsol relaxation (10 atoms, 36 k-points, 6 steps): 10 s on 4 vCPUs (AMD EPYC).", "PBEsol single point with band energies, 3 runs (10 atoms, 36 k-points): from 12 s (bands at 21 k-points) to 23 s (bands at 64 k-points) on 4 vCPUs, summing to 48 s.", "Together these used 5.4 vCPU-minutes."]}}